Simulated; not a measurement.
{"formula": "Cu2WO5", "space_group": "C2/m", "property": "Raman spectrum", "method": {"name": "harmonic modes at Γ, from force constants by displacements in r²SCAN", "program": "The DFT code, with our own scripts for the modes and their symmetries", "known_error": "In our tests on 11 magnets with a gap, ten of them with a U, half of 62 measured Raman lines were met within 1.2%, and nine in ten within 3.8%."}, "notes": ["Only a few kinds of bond are examined in naming a mode's motion, so it may also stretch others.", "The magnetic order has less symmetry than the atoms, and the modes are averaged over its domains, so any splitting that it causes is left out.", "Scattering by magnons is left out.", "The values leave out spin–orbit coupling.", "The remaining notes are on the crystal's structure and ground state.", "r²SCAN can choose the wrong magnetic order, or give one to a crystal that really has none."], "caution": "The crystal's structure or ground state is in some doubt; see the notes after the results.", "values": {"lines_allowed_by_symmetry": 21, "strongest_line_cm-1": null, "strongest_line_percent_of_area": null, "strongest_line_efficiency_1e-9_per_cm_per_sr": null, "total_efficiency_1e-9_per_cm_per_sr": null, "lines": [{"frequency_cm-1": 51, "symmetry": "Bg", "kinetic_energy_and_motion": "W 64%, O 36%"}, {"frequency_cm-1": 73, "symmetry": "Ag", "kinetic_energy_and_motion": "W 77%, O 21%"}, {"frequency_cm-1": 103, "symmetry": "Ag", "kinetic_energy_and_motion": "W 60%, O 37%"}, {"frequency_cm-1": 110, "symmetry": "Bg", "kinetic_energy_and_motion": "Cu 93%"}, {"frequency_cm-1": 145, "symmetry": "Ag", "kinetic_energy_and_motion": "Cu 59%, O 31%"}, {"frequency_cm-1": 176, "symmetry": "Bg", "kinetic_energy_and_motion": "O 100%"}, {"frequency_cm-1": 190, "symmetry": "Bg", "kinetic_energy_and_motion": "O 79%, W 16%"}, {"frequency_cm-1": 205, "symmetry": "Ag", "kinetic_energy_and_motion": "O 47%, Cu 41%"}, {"frequency_cm-1": 256, "symmetry": "Ag", "kinetic_energy_and_motion": "Cu 58%, O 35%"}, {"frequency_cm-1": 318, "symmetry": "Ag", "kinetic_energy_and_motion": "O 85%"}, {"frequency_cm-1": 327, "symmetry": "Bg", "kinetic_energy_and_motion": "O 99%"}, {"frequency_cm-1": 342, "symmetry": "Bg", "kinetic_energy_and_motion": "O 94%"}, {"frequency_cm-1": 347, "symmetry": "Ag", "kinetic_energy_and_motion": "O 87%"}, {"frequency_cm-1": 365, "symmetry": "Ag", "kinetic_energy_and_motion": "O 91%"}, {"frequency_cm-1": 448, "symmetry": "Bg", "kinetic_energy_and_motion": "O 98%"}, {"frequency_cm-1": 458, "symmetry": "Ag", "kinetic_energy_and_motion": "O 93%"}, {"frequency_cm-1": 538, "symmetry": "Ag", "kinetic_energy_and_motion": "O 94%"}, {"frequency_cm-1": 773, "symmetry": "Bg", "kinetic_energy_and_motion": "O 89%; stretches W–O"}, {"frequency_cm-1": 797, "symmetry": "Ag", "kinetic_energy_and_motion": "O 89%; stretches W–O"}, {"frequency_cm-1": 888, "symmetry": "Ag", "kinetic_energy_and_motion": "O 89%; stretches W–O"}, {"frequency_cm-1": 963, "symmetry": "Ag", "kinetic_energy_and_motion": "O 99%; stretches W–O"}], "optical_modes_by_where_symmetry_allows_them": {"Raman": "13Ag + 8Bg", "infrared": "10Au + 14Bu"}}, "structure": {"cell": {"a": 9.529, "b": 6.509, "c": 8.098, "beta": 121.18}, "sites": [["Cu", "4e", 0.25, 0.25, 0], ["Cu", "4i", 0.0577, 0, 0.198], ["W", "4i", 0.409, 0, 0.6897], ["O", "4i", 0.1545, 0, 0.0339], ["O", "4i", 0.2571, 0, 0.4402], ["O", "4i", 0.3198, 0, 0.8323], ["O", "8j", 0.0364, 0.275, 0.7511]], "relaxed_in": "r²SCAN", "starting_structure": "a calculated one from the Open Quantum Materials Database"}, "ground_state": {"method": "r²SCAN", "program": "dft", "energy_above_hull_meV_per_atom": 69, "magnetic_order": "antiferromagnetic"}, "notes_on_the_results": {"notes": ["The lines' areas aren't calculated. The DFT code gives a magnet's only in a GGA, and in PBEsol without a U this one has no gap, or almost none.", "A separate calculation of its harmonic spectrum, by frozen waves, found no imaginary mode at its own wavevectors.", "The remaining notes are on the crystal's structure and ground state.", "In its magnetic order, a distortion shifts atoms by up to 0.02 Å, which is averaged out in the structure that is given.", "Without a U, the gap in r²SCAN of a compound with moments on an open d shell can be several times too narrow."]}, "run_times": {"this_property": ["r²SCAN finite-difference Γ-point phonons with their ground state, 2 runs (32 atoms, spin-polarised): 2.4 h (60 k-points) and 8.1 h (216 k-points) on 16 vCPUs (AMD EPYC).", "PBEsol single point (32 atoms, 24 k-points, spin-polarised): 31 s on 4 vCPUs (AMD EPYC).", "Together these used 168 vCPU-hours."]}}